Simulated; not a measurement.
{"formula": "Ta3MnRu2", "space_group": "Cmmm", "property": "plasma frequency and Fermi velocity", "method": {"name": "r²SCAN", "program": "The DFT code and BoltzTraP2 26.3.1", "known_error": "In our tests on 28 metals, its plasma frequencies missed the measured ones by 13% in the median and were mostly too high, most of all in the magnets Fe and FeSn, at 1.7 and 2.6 times the measured."}, "notes": ["BoltzTraP2 interpolated the bands from 3381 irreducible k-points. The sums over the Fermi surface are at 300 K, without spin–orbit coupling. The plasma frequency is Drude's, unscreened. All electrons are taken to have one mean free path λ, which isn't calculated. Correlations that make electrons heavier are left out.", "These are the figures of the magnetic order that is given, and can change much with that order.", "The remaining notes are on the crystal's structure and ground state.", "r²SCAN can give a metal moments that are too large, or that the real one lacks, and can choose the wrong order."], "caution": "The crystal's structure or ground state is in some doubt; see the notes after the results.", "values": {"plasma_frequency_eV": 3.9, "rms_fermi_velocity_1e5_m_per_s": 3.5, "resistivity_times_mean_free_path_1e-16_ohm_m2": 12.7, "lowest_plasma_frequency_eV": 3.57, "highest_plasma_frequency_eV": 4.16, "resistivity_times_mean_free_path_along_best_axis_1e-16_ohm_m2": 10.7, "resistivity_times_mean_free_path_along_worst_axis_1e-16_ohm_m2": 15.6, "spin_polarisation_of_current_percent": 15}, "structure": {"cell": {"a": 4.41, "b": 13.265, "c": 6.253}, "sites": [["Ta", "4k", 0, 0, 0.2441], ["Ta", "8n", 0, 0.3293, 0.2381], ["Mn", "4i", 0, 0.1614, 0], ["Ru", "2b", 0.5, 0, 0], ["Ru", "2c", 0.5, 0, 0.5], ["Ru", "4j", 0, 0.1656, 0.5]], "relaxed_in": "r²SCAN", "starting_structure": "a calculated one from the Alexandria database"}, "ground_state": {"method": "r²SCAN", "program": "dft", "energy_above_hull_meV_per_atom": 62, "magnetic_order": "ferromagnetic", "kind_of_order_is_decided_in_this_method": false}, "notes_on_the_results": {"notes": ["The plasma frequency is 4.16 eV along c, 3.96 along a and 3.57 along b, with a root mean square of 3.90.", "The resistivity times λ is 10.7 × 10⁻¹⁶ Ω m² along c, 12.6 along a and 15.6 along b, with a harmonic mean of 12.7.", "The mean plasma frequency is 2.96 eV for the majority spin and 2.55 eV for the minority spin, which add in squares. In these sums the two spins have 0.54 and 0.19 states per eV and atom, with root-mean-square velocities of 3.09 and 4.45 × 10⁵ m/s. With one relaxation time, the current's spin polarisation is 15%, in favour of the majority spin.", "The remaining notes are on the crystal's structure and ground state.", "The magnetic order is undecided, since the lowest states are too close to rank with confidence."]}, "run_times": {"this_property": ["r²SCAN single point with band energies, 19 runs (12 atoms, 480 k-points, spin-polarised): from 28 s (bands at 428 k-points) to 96 s (bands at 422 k-points) on 16 vCPUs, summing to 19 min.", "BoltzTraP2, band interpolation and Boltzmann transport, 4 runs (12 atoms, 21 bands): from 5 s (83 irreducible k-points) to 16 s (1,283 irreducible k-points) on 4 vCPUs (AMD EPYC), summing to 33 s.", "BoltzTraP2, band interpolation and Boltzmann transport (12 atoms, 21 bands, 3,381 irreducible k-points): 42 s on 32 vCPUs (Intel Xeon).", "Together these used 5.5 vCPU-hours."]}}